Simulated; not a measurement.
{"step": "Rh(CH2CHCHCH2)(Cp)* → Rh(Cp)* + CH2CHCHCH2*", "covered_by": "O*, 14 in the cell, or 7.9 a nm²", "abbreviations": {"Cp": "cyclopentadienyl, C5H5"}, "face": "Rh(211)", "about": "Part of a network of reactions for the thermal atomic layer deposition of Rh on itself. The slab was cut from the crystal at rev-vdW-DF2's lattice (a = 3.811 Å), and is 8.4 Å thick, with its lowest 50% of atoms held. It has (111) terraces three atoms wide, between (100) steps. In rev-vdW-DF2's tests of this slab with Cl, CO and an adatom, a finer k-mesh than the energies' moved an energy of adsorption by up to 0.02 eV (1.3%), a wider cell (where the site was the same) by 0.006 eV (0.4%), and more held layers by 0.03 eV (1.7%), where the percentages are of those energies' mean size. The clean slab has no moment in rev-vdW-DF2, but r²SCAN+rVV10 has a magnetic state that is 2 meV an atom lower, which isn't used.", "method": "Plane-wave PAW DFT in our DFT code. rev-vdW-DF2 made the structures and vibrations, from starts that learned potentials proposed, and r²SCAN+rVV10, optB88-vdW and RPBE are single points on those structures. optB88-vdW is close kin to rev-vdW-DF2, so their agreement shows little. RPBE has no dispersion, so it binds large fragments too weakly, to the slab and to each other. A star marks what is adsorbed. Energies are electronic, with no zero-point energy unless they say so. PET-MAD ran with D3 dispersion. The slab is Rh120, with its lowest 60 atoms held, in a cell of 1.78 nm² by 27.5 Å, with a dipole correction. Its k-mesh is 2×2 shifted for structures and 2×2 shifted for energies, which are extrapolated from a Gaussian smearing of 0.2 eV. Each energy had a search for lower electronic states. rev-vdW-DF2's also tested for a magnet, and the other methods have spin only where it found one. In a bond or a structure the slab's atoms are marked (s) and the layer's (l), and z is from the slab's highest atom under the layer alone. Atoms count as bonded within 1.22 times the sum of their covalent radii plus 0.1 Å, and hollows of different stacking aren't told apart. Wavenumbers are with the slab held still, so by the reduced mass the stretch of a bond to one of its atoms is too low, by up to about half where that atom is much the lighter. The layer is held still too, so the stretch of a heavy atom's bond to one of its light atoms can be several times too low. The layer's copies are spectators, and whatever the equation names is added to them. Every structure has that same count, which stay whole on the slab but are arranged anew, and its energy is taken against the layer alone, as its own search arranged it, which needn't be the lowest way. What is added can squeeze the spectators into the rest of a small cell, which can cost more than on a wide face at this coverage. Only a metal atom that is added, bare or in a complex, may bond to spectators, and not if one of its ligands is their like. Any other bond to one counts as another species, and so as another step. Whether such a layer would form, or last at a process's temperature, isn't tested here. Each reactant and product is at its lowest found, in a cell of its own with the whole layer. But Rh(CH2CHCHCH2)(Cp)* was sought by landing the free molecule, so a lower form may lie behind a barrier. A path may pass through such a form, and the values still count from the given one.", "the_layer_alone_in_rev-vdW-DF2": {"copies_by_their_bonds": {"O to 3 Rh": 13, "O to 2 Rh": 1}}, "search": "The learned potential PET-MAD began 32 scans, tried tops in 128 further arrangements of the spectators, and refined the lowest. DFT tried 2 of its lowest paths, and a lower one may exist. Moves between sites, of the spectators too, are taken to be faster than the step.", "known_errors": ["Against 15 barriers of small molecules on Ru, Rh, Ir and NiAl, derived from measurements (three are those of functionals that match molecular beams, one of them RPBE), the mean absolute error was 0.41 eV (46% of the mean size) in rev-vdW-DF2, 0.50 (55%) in r²SCAN+rVV10, 0.35 (39%) in optB88-vdW and 0.16 (18%) in RPBE. On average rev-vdW-DF2 put the 7 from the gas 0.56 eV (77%) too low, the 5 splittings on the surface 0.29 eV (31%) too low and the 3 recombinations 0.28 eV (22%) too high. In rev-vdW-DF2, 29 differences between them of over 0.2 eV (0.87 on average) were 58% off, and 86% had the right sign. So rev-vdW-DF2 missed our pass mark (0.2 eV and 25%, with differences under 50% off and 85% right in sign). RPBE met it. Trends between faces are barely tested. No measured case had a halogen, a precursor or a large ligand, or was on Mo or a silicide.", "In all 26 whole reactions that were checked against tabulated enthalpies (of metal halides, carbonyls and RuO₄), all four methods put the way from the gaseous precursor to the film too far uphill, by a mean 1.6 to 1.9 eV a molecule (47% to 57% of the mean size). Their spread doesn't show this error, and how it's shared among the steps is unknown.", "That check is of clean faces. Among spectators only two values were checked, water's binding among O on Ru and CO's barrier to burning among O on Rh (with 0.44 of a layer, against the measured 0.5), and the mean absolute error was 0.18 eV (20% of the mean size) in rev-vdW-DF2, 0.33 (37%) in r²SCAN+rVV10, 0.18 (21%) in optB88-vdW and 0.27 (30%) in RPBE. These are too few for a pass.", "A lower arrangement may exist. A fragment that is no step's reactant has seldom had such a start.", "Of 161 random states and tops on covered faces, a search twice as long from another seed found one lower by over 0.1 eV for 29 (18%), by 1.12 eV at most, and only a higher one for 25. It found one for 1 of the 2 that had none.", "In 14 random cases with no spin in the narrower cells, VASP's r²SCAN+rVV10 gave the saddles' heights over their two ends within 0.008 eV of this program's on average (1.0% of their mean size), and 0.04 eV at worst."], "outcome": "On the lowest proposed path DFT couldn't converge this step's saddle, so the barrier is only an estimate, which may be too high or too low. The top is no stationary point: DFT relaxed it with its reacting coordinates held where PET-MAD's path was highest, and with springs on any other bond within the adsorbate that was about to part. ", "top_above_the_reactants_eV": {"clean": {"rev-vdW-DF2": 0.08, "r²SCAN+rVV10": 0.08, "optB88-vdW": 0.09, "RPBE": 0.06}}, "top_above_the_free_molecule_eV": {"clean": {"rev-vdW-DF2": -3.77, "r²SCAN+rVV10": -4.3, "optB88-vdW": -3.7, "RPBE": -1.2}}, "entrance": "PET-MAD pressed the molecule through the layer onto the slab and lifted it off in several ways, and DFT relaxed only the highest point of the lowest one or two, with the height of its centre held and springs that keep its bonds from stretching far, which can raise it. A point whose layer then moved by over 0.8 Å is passed over, so the easiest way in may be lower. It lay 2.5 Å from the slab, and at -0.94 eV against the free molecule in rev-vdW-DF2. So no clear barrier over the gas was seen, but the potential may hide one further in. In rev-vdW-DF2 it takes 0.7 eV/Å to hold it there, so it's on a steep slope, and the top lies elsewhere. The layer moved by up to 0.4 Å in that relaxation, so a point further in may lie higher.", "in_rev-vdW-DF2": {"apart": {"Rh(CH2CHCHCH2)(Cp)*": "Rh to 5 Rh; C to 1 Rh (×5)"}, "at_the_top": {"bonds_to_the_slab_Å": {"Rh1–Rh(s)": [2.46, 2.56, 3.02, 3.06], "C2–Rh(s)": [2.17], "C5–Rh(s)": [2.16], "C7–Rh(s)": [2.3], "C9–Rh(s)": [2.18]}, "own_bonds_Å": {"C2–C5": 1.41, "C5–C7": 1.45, "C7–C9": 1.41, "Rh1–C12": 2.2, "Rh1–C14": 2.16, "C12–C14": 1.44, "Rh1–C16": 2.2, "C14–C16": 1.44, "Rh1–C18": 2.2, "C16–C18": 1.43, "Rh1–C20": 2.22, "C12–C20": 1.42, "C18–C20": 1.44}, "bader_charge_e": 0.45, "bader_charges_e": {"Rh1": 0.32, "C2": -0.1, "C5": -0.06, "C7": -0.06, "C9": -0.1, "C12": -0.06, "C14": -0.08, "C16": -0.07, "C18": -0.08, "C20": -0.07}, "work_function_eV": {"the_layer_alone": 5.82, "with_it": 4.85}, "wavenumbers_cm-1": "17 49 61 94 98 109 121 137 155 282 295 324 328 341 357 373 515 534 543 556 723 743 792 797 799 807 848 861 886 893 906 906 909 946 977 1007 1033 1036 1046 1058 1102 1188 1235 1248 1327 1335 1364 1388 1401 1415 1463 1472 3031 3043 3058 3072 3116 3123 3129 3135 3137 3143 3155", "to_the_nearest_spectators_Å": ["H15–O(l) 2.08", "H8–O(l) 2.60", "C5–O(l) 2.86"], "structure_Å": "Rh1 0.00 0.00 1.29; C2 2.47 -4.29 1.93; H3 2.52 -5.30 2.33; H4 1.50 -3.79 2.02; C5 3.67 -3.54 1.77; H6 4.63 -4.05 1.90; C7 3.73 -2.11 1.58; H8 4.71 -1.71 1.29; C9 2.74 -1.21 2.02; H10 3.02 -0.17 2.19; H11 1.95 -1.61 2.67; C12 -0.46 1.34 2.96; H13 -0.09 2.36 2.99; C14 -1.67 0.90 2.32; H15 -2.38 1.54 1.79; C16 -1.78 -0.52 2.48; H17 -2.57 -1.16 2.10; C18 -0.61 -0.96 3.17; H19 -0.37 -1.99 3.42; C20 0.19 0.20 3.49; H21 1.15 0.19 4.01; Rh(s) -0.09 -0.71 -1.07; Rh(s) -0.62 1.87 -0.99; Rh(s) 1.80 1.08 -0.17; Rh(s) 2.26 -1.53 -0.09; Rh(s) 3.02 -4.24 -0.17; O(l) -3.44 1.90 0.04; O(l) 4.54 0.39 -0.23; O(l) 4.67 -5.65 0.11"}}, "notes": ["The two faces' tops are bound in unlike ways, so their difference includes a change of path.", "In RPBE the reactant lies above the free molecule at this structure, so barriers and rates from that state mean little there."], "notes_on_the_results": {"doubts": ["The top, with the layer, moves an atom of the slab by about 0.85 Å, so it doesn't simply lie on the face as that was cut."]}, "run_times": ["a search for a fragment's layers with the learned potential PET-MAD (160 atoms): 5,590 s on 16 vCPUs (Intel Xeon).", "anneals by molecular dynamics, and relaxations with a learned potential, and not DFT (134 atoms): 45 s on one shared H100.", "relaxations with a learned potential, and not DFT (134 atoms): 1 s on one shared H100.", "rev-vdW-DF2 relaxation of a slab in our DFT code, 5 runs (134 atoms): 206 to 1,100 s each on 16 vCPUs (AMD EPYC, Intel Xeon).", "rev-vdW-DF2 single point on a slab in our DFT code, with a search for lower electronic states, 4 runs (134 to 155 atoms): 84 to 1,210 s each on 16 vCPUs (AMD EPYC, Intel Xeon).", "a search for a fragment's poses with the learned potential PET-MAD (141 atoms): 1,648 s on 16 vCPUs (AMD EPYC).", "a search for a step's saddles with the learned potential PET-MAD, 2 runs (141 to 155 atoms): 4,402 to 5,346 s each on 16 vCPUs (Intel Xeon).", "a search for a fragment's poses among spectators with the learned potential PET-MAD (155 atoms): 2,344 s on 16 vCPUs (AMD EPYC).", "rev-vdW-DF2 search for a saddle and its ends in our DFT code, with the learned potential PET-MAD choosing the steps (155 atoms): 8,406 s on 16 vCPUs (AMD EPYC).", "r²SCAN+rVV10 single point on a slab in our DFT code, with a search for lower electronic states, 2 runs (134 to 155 atoms): 468 to 945 s each on 16 vCPUs (Intel Xeon).", "optB88-vdW single point on a slab in our DFT code, with a search for lower electronic states, 2 runs (134 to 155 atoms): 98 to 146 s each on 16 vCPUs (AMD EPYC).", "RPBE single point on a slab in our DFT code, with a search for lower electronic states, 2 runs (134 to 155 atoms): 69 to 203 s each on 16 vCPUs (AMD EPYC, Intel Xeon).", "rev-vdW-DF2 force constants of an adsorbate by finite differences in our DFT code, 4 runs (155 atoms): 1,723 to 3,347 s each on 16 vCPUs (AMD EPYC, Intel Xeon)."]}